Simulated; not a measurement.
{"formula": "ZrNiGa", "space_group": "P-62m", "property": "surface energy and work function", "of": {"face": "(1 0 -1 0)", "terminations": ["half a plane of ZrNiGa, with Ga at 1.53 Å beneath it as cut", "half a plane of ZrNiGa, with Ga at 1.53 Å beneath it as cut"]}, "method": {"name": "r²SCAN on a slab", "program": "dft", "known_error": "In our r²SCAN tests, work functions were 0.2 eV too low on average and up to 0.7 (37 faces of 16 crystals), and five elements' mean surface energies within 21% of measurement; compounds' are untested."}, "notes": ["The slab has no spin, so any moment that Ni would take up at the face is left out.", "The surface stress is rough: in our test on one face of a metal, it went from 0.8 to 1.9 N/m with the mesh and the thickness.", "The cut leaves half of one plane on each side, and a face that ends in a whole plane can have very different values.", "The slab's two sides end in the same planes, but their atoms may lie differently, so its energy and stress are their means, and any pair of numbers has one for each.", "The slab is bare and stoichiometric. A learned potential (PET-OMat) chose its cut and starting positions, from which r²SCAN relaxed it, with its middle held. A reconstruction may have been missed, and no other thickness was tried."], "structure": {"cell": {"a": 6.851, "c": 3.442}, "sites": [["Zr", "3f", 0.4032, 0, 0], ["Ni", "1a", 0, 0, 0], ["Ni", "2d", "1/3", "2/3", 0.5], ["Ga", "3g", 0.7416, 0, 0.5]], "relaxed_in": "r²SCAN", "starting_structure": "a calculated one from the Materials Project", "slab": {"atoms": 54, "thickness_A": 17.8, "surface_cell": {"a": 3.44, "b": 13.7, "gamma": 90.0}}}, "values": {"mean_surface_energy_J_per_m2": 2.2, "work_function_eV": [4.14, 4.14], "mean_tensile_surface_stress_averaged_over_directions_N_per_m": 1.4, "outer_atoms_move_out_from_slab_middle_A": [{"Zr": -0.24, "Ni": -0.23, "Ga": 0.15}, {"Ni": -0.23, "Ga": 0.15, "Zr": -0.24}]}, "ground_state": {"method": "r²SCAN", "program": "dft", "energy_above_hull_meV_per_atom": 0, "magnetic_order": "none"}, "notes_on_the_results": {"notes": ["The cut breaks 17.0 Zr–Ga (2.97 Å), 17.0 Zr–Ni (2.70 to 2.76 Å) and 12.7 Ni–Ga (2.47 to 2.58 Å) bonds per nm², for the two new faces together.", "Another cut of this face gives 2.15 J/m², as the mean of its two sides."]}, "run_times": {"this_property": ["The learned potential PET-OMat, first guess at the structure, which DFT may not use (9 atoms): 14 s on 4 vCPUs (Intel Xeon).", "The learned potential PET-OMat, screening and relaxations of candidate slabs, 3 runs (at most 112 atoms): from 21 s (1 face) to 2.9 min (10 faces) on 16 vCPUs (AMD EPYC), summing to 4.1 min.", "r²SCAN relaxation in a fixed cell, 4 runs (cell with vacuum): from 2.8 min (27 atoms, 36 k-points, 5 steps) to 16 min (45 atoms, 25 k-points, 6 steps) on 16 vCPUs, summing to 46 min.", "r²SCAN single point, 5 runs: from 42 s (27 atoms, 64 k-points, cell with vacuum) to 12 min (54 atoms, 64 k-points, cell with vacuum) on 16 vCPUs, summing to 23 min.", "r²SCAN single point, 3 runs (9 atoms): from 64 s (1,216 k-points) to 4.0 min (1,728 k-points) on 4 vCPUs (Intel Xeon), summing to 8.5 min.", "Together these used 20 vCPU-hours.", "These runs were for 4 cuts of its faces together."]}}